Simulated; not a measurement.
{"material": "amorphous B₅₄Mg₄₆ oxynitride with 21% N", "family": "silicate glasses and oxynitrides", "design": {"base": "B", "second": "Mg", "second_percent": 46, "third": null, "third_percent": 0, "fourth": null, "fourth_percent": 0, "nitrogen": 21}, "nominal_atomic_percent": {"B": 25.12, "Mg": 21.4, "N": 11.23, "O": 42.24}, "method": "One cell of this glass, which learned potentials quenched from the melt and DFT then relaxed. One cell's values scatter about the glass's. Springs kept the hot anions from pairing. So fast a quench leaves more disorder than a real glass has, and the composition may really crystallise or unmix. VASP then calculated the cells in r²SCAN+rVV10 at one k-point, without spin. A cell counts as relaxed if no force is over 0.15 eV/Å. A learned potential proposes how the ions follow a strain or a field, and directions in which it slides are pinned. That can leave one cell's modulus a fifth too high. The moduli are Voigt's averages, an upper bound. Neighbours are counted within 1.32 times the cation's usual distance to its three nearest anions, and their means are over the cations. The mean bond length averages each kind of bond's median. The formation energy is from the elements' crystals and molecules, whose runs had their own cutoff and k-meshes, with no correction. The electrons' responses are plain r²SCAN's. The spectrum is of independent electrons on a finer mesh, with the empty bands raised by HSE06's shift. Tauc's line is fitted where α is 30,000 to 200,000 per cm, and no gap is given where it ends well below the cells' lowest transitions. The index is at 633 nm, from ε∞ in a finite field, with that spectrum's dispersion.", "check_against_measurements": {"summary": "Against measurements on dense films and bulk glasses of oxides and oxynitrides, this method's mean error, and its root-mean-square error in a change, were: density 1% low and 5% (45 cases); Young's modulus 18% low and 21% (29 cases); index 1% high and 3% (34 cases); dielectric constant κ 3% low and 37% (76 cases); Tauc gap 13% low and 23% (31 cases, and 1 with no value). Over amorphous materials of all sorts, they were 1% high and 2% for 50 bond lengths, and 1% high and 13% for 53 coordination numbers. No formation energy or thermal conductivity was compared.", "properties": {"density": {"bar": "met", "least_change_taken_as_resolved": "12%"}, "Young's modulus": {"bar": "missed, with an error in a change of 21% (23% among films), against a bar of 11% and 64% for predicting no change", "least_change_taken_as_resolved": "26%"}, "refractive index": {"bar": "missed, with an error in a change of 4.1% among films, against a bar of 3.5% and 19% for predicting no change", "least_change_taken_as_resolved": "7%"}, "dielectric constant κ": {"bar": "missed, with an error in a change of 37% (45% among films), against a bar of 15% and 90% for predicting no change", "least_change_taken_as_resolved": "57%"}, "Tauc gap": {"bar": "missed, with an error in a change of 23%, against a bar of 9% and 39% for predicting no change", "least_change_taken_as_resolved": "26%"}, "mean bond length": {"bar": "missed, with an error in a change of 2.7% among films, against a bar of 2% and 22% for predicting no change", "least_change_taken_as_resolved": "4%"}, "mean coordination number": {"bar": "missed, with an error in a change of 13% (15% among films), against a bar of 10% and 69% for predicting no change", "least_change_taken_as_resolved": "17%"}}}, "atoms_in_the_cell": {"B": 25, "Mg": 21, "N": 11, "O": 42}, "density_g_per_cm3": 2.558, "youngs_modulus_gpa": 82.96, "mean_coordination": 3.935, "mean_bond_length_angstrom": 1.783, "formation_energy_ev_per_atom": -2.368, "static_dielectric_constant": 8.074, "refractive_index": 1.663, "tauc_gap_ev": 6.06, "bulk_modulus_gpa": 73.794, "shear_modulus_gpa": 31.6, "electronic_dielectric_constant": 2.714, "hse06_gap_between_levels_at_gamma_ev": 4.708, "failures": [], "structure_from_the_learned_potential": {"cubic_cell_side_angstrom": 10.174, "positions_angstrom": {"B": [[1.295, 6.207, 1.981], [8.6, 5.568, 2.178], [3.221, 8.422, 8.934], [6.427, 10.074, 2.242], [6.651, 3.134, 6.117], [8.183, 4.581, 10.132], [6.637, 8.524, 4.322], [9.999, 0.552, 2.685], [3.712, 7.615, 3.319], [0.947, 5.201, 9.811], [5.592, 9.577, 8.145], [2.473, 9.259, 5.209], [5.166, 3.855, 2.018], [8.348, 2.492, 9.254], [4.469, 3.426, 5.957], [4.019, 6.111, 9.268], [9.84, 6.479, 6.12], [0.064, 6.295, 7.835], [1.391, 2.543, 5.542], [8.249, 6.904, 4.253], [7.467, 7.837, 2.105], [0.764, 9.7, 9.105], [5.041, 1.92, 7.809], [0.189, 0.137, 5.785], [2.049, 1.206, 1.516]], "Mg": [[2.273, 8.966, 1.283], [0.274, 4.934, 4.272], [5.318, 8.107, 0.621], [7.511, 2.779, 2.15], [8.145, 4.859, 7.345], [8.044, 0.662, 4.348], [4.786, 1.294, 0.41], [5.576, 4.307, 9.324], [2.467, 4.705, 7.311], [7.835, 8.293, 6.64], [5.069, 0.736, 5.336], [3.117, 4.716, 3.938], [0.594, 2.549, 8.17], [2.802, 3.915, 0.516], [0.069, 3.317, 1.598], [2.837, 0.451, 7.933], [7.846, 1.027, 7.275], [7.793, 9.717, 9.898], [5.935, 5.565, 4.48], [0.577, 8.078, 3.741], [9.555, 7.492, 0.323]], "N": [[0.797, 5.757, 6.706], [4.482, 9.119, 8.827], [9.559, 6.7, 4.758], [8.113, 6.75, 2.8], [8.985, 6.777, 7.293], [2.044, 9.09, 9.365], [7.089, 7.32, 4.975], [1.242, 5.169, 1.009], [5.486, 3.117, 7.121], [6.626, 8.743, 2.869], [8.608, 3.262, 0.272]], "O": [[4.109, 1.885, 8.787], [3.702, 4.781, 9.0], [8.828, 2.87, 7.966], [3.812, 7.985, 2.01], [3.941, 4.672, 5.84], [0.834, 0.643, 8.272], [4.315, 6.599, 3.931], [4.334, 2.487, 5.021], [7.624, 1.348, 9.228], [7.077, 4.384, 5.775], [6.685, 1.059, 2.882], [6.175, 4.189, 2.881], [9.065, 10.035, 6.156], [9.746, 9.3, 9.672], [3.163, 7.033, 8.715], [1.243, 4.134, 9.03], [1.655, 5.942, 3.275], [6.909, 9.168, 8.149], [6.475, 9.606, 5.135], [1.671, 2.382, 1.02], [7.382, 4.896, 9.083], [7.657, 8.054, 0.777], [3.324, 9.981, 5.944], [2.713, 8.468, 4.08], [1.95, 2.755, 6.774], [5.528, 3.134, 0.832], [7.196, 1.982, 5.657], [0.539, 1.416, 5.417], [0.348, 6.316, 9.195], [9.115, 4.486, 2.818], [5.552, 0.679, 7.374], [1.467, 3.434, 4.519], [3.255, 0.633, 1.378], [6.048, 10.053, 0.912], [0.843, 7.528, 1.752], [1.076, 9.25, 5.507], [8.547, 5.638, 0.792], [9.36, 1.749, 2.617], [3.853, 4.123, 2.194], [1.102, 0.317, 2.118], [5.111, 6.326, 10.012], [9.465, 9.676, 3.365]]}}, "structure_relaxed_by_dft": {"cubic_cell_side_angstrom": 10.141, "positions_angstrom": {"B": [[1.295, 6.187, 1.979], [8.577, 5.556, 2.189], [3.201, 8.396, 8.88], [6.396, 10.046, 2.248], [6.65, 3.132, 6.094], [8.176, 4.573, 10.113], [6.59, 8.491, 4.322], [9.966, 0.54, 2.693], [3.706, 7.585, 3.291], [0.965, 5.18, 9.787], [5.569, 9.552, 8.11], [2.465, 9.222, 5.192], [5.145, 3.847, 2.014], [8.309, 2.492, 9.233], [4.465, 3.436, 5.943], [4.006, 6.095, 9.195], [9.801, 6.468, 6.108], [0.071, 6.264, 7.822], [1.394, 2.52, 5.501], [8.212, 6.887, 4.254], [7.425, 7.809, 2.104], [0.744, 9.665, 9.071], [5.017, 1.921, 7.778], [0.184, 0.119, 5.772], [2.054, 1.19, 1.516]], "Mg": [[2.254, 8.927, 1.277], [0.272, 4.918, 4.294], [5.306, 8.086, 0.6], [7.503, 2.786, 2.179], [8.133, 4.851, 7.315], [8.01, 0.657, 4.35], [4.779, 1.297, 0.404], [5.572, 4.304, 9.276], [2.46, 4.683, 7.286], [7.811, 8.276, 6.63], [5.019, 0.723, 5.296], [3.104, 4.71, 3.925], [0.591, 2.539, 8.132], [2.813, 3.875, 0.492], [0.084, 3.304, 1.616], [2.818, 0.443, 7.911], [7.81, 1.013, 7.26], [7.758, 9.695, 9.871], [5.912, 5.552, 4.472], [0.58, 8.034, 3.726], [9.511, 7.471, 0.305]], "N": [[0.77, 5.686, 6.68], [4.459, 9.101, 8.799], [9.527, 6.69, 4.75], [8.079, 6.732, 2.803], [8.963, 6.776, 7.294], [2.018, 9.044, 9.324], [7.054, 7.296, 4.981], [1.266, 5.139, 1.018], [5.487, 3.122, 7.11], [6.586, 8.714, 2.87], [8.59, 3.251, 0.283]], "O": [[4.072, 1.883, 8.75], [3.698, 4.755, 8.944], [8.8, 2.864, 7.94], [3.797, 7.946, 1.976], [3.926, 4.68, 5.823], [0.817, 0.639, 8.226], [4.306, 6.569, 3.908], [4.348, 2.493, 5.006], [7.565, 1.36, 9.206], [7.065, 4.391, 5.748], [6.659, 1.069, 2.887], [6.154, 4.181, 2.88], [9.023, 9.991, 6.14], [9.693, 9.283, 9.652], [3.162, 7.009, 8.609], [1.252, 4.107, 9.004], [1.643, 5.937, 3.283], [6.891, 9.153, 8.13], [6.437, 9.584, 5.126], [1.668, 2.363, 1.011], [7.38, 4.882, 9.055], [7.612, 8.023, 0.769], [3.309, 9.951, 5.932], [2.715, 8.449, 4.053], [1.952, 2.741, 6.736], [5.501, 3.139, 0.815], [7.214, 1.987, 5.64], [0.541, 1.392, 5.383], [0.377, 6.306, 9.175], [9.086, 4.466, 2.832], [5.525, 0.683, 7.328], [1.469, 3.411, 4.473], [3.262, 0.616, 1.378], [6.026, 10.023, 0.914], [0.829, 7.506, 1.736], [1.071, 9.192, 5.501], [8.546, 5.633, 0.799], [9.333, 1.743, 2.627], [3.829, 4.108, 2.19], [1.105, 0.302, 2.124], [5.096, 6.317, 9.947], [9.432, 9.631, 3.377]]}}, "run_times": ["melt and quench on the learned potential PET-MAD-S 1.6 (with VASP's single points, to correct its pressure), 6 runs (99 to 103 atoms): 5,793 to 6,206 s each on 4 vCPUs (AMD EPYC).", "r²SCAN+rVV10 relaxation in VASP, 6 runs (99 to 103 atoms): 186 to 431 s each on 16 vCPUs (AMD EPYC).", "r²SCAN response to a field in VASP, 4 runs (99 to 103 atoms): 377 to 859 s each on 16 vCPUs (AMD EPYC, Intel Xeon).", "r²SCAN+rVV10 force constants in VASP, 4 runs (99 to 103 atoms): 336 to 541 s each on 16 vCPUs (AMD EPYC).", "r²SCAN+rVV10 elastic constants in VASP, 6 runs (99 to 103 atoms): 519 to 1,370 s each on 16 vCPUs (AMD EPYC, Intel Xeon).", "HSE06 levels in VASP, 4 runs (99 to 103 atoms): 72 to 138 s each on 16 vCPUs (AMD EPYC, Intel Xeon).", "r²SCAN optical spectrum in VASP, 4 runs (99 to 103 atoms): 350 to 516 s each on 16 vCPUs (AMD EPYC)."]}